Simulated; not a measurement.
{"formula": "Ba2InAsO", "space_group": "P2_1/m", "property": "spin–orbit splittings at the band edges", "method": {"name": "r²SCAN with spin–orbit coupling", "program": "dft", "known_error": "In our tests on 11 semiconductors with no atom heavier than tellurium, r²SCAN's split-off energies were typically 5% under the measured ones (in Carrier and Wei, arXiv:cond-mat/0403409), while its gaps are usually too narrow, and its spin splittings have had only one test against measurement (Sakano et al., arXiv:1205.3005)."}, "notes": ["The bands, and so the gap, were made self-consistent with spin–orbit coupling, with no atom moved.", "The crystal has an inversion, which with time reversal keeps every level twofold, so no band's spins are split.", "Coordinates of k are in the reciprocal axes of the conventional cell.", "The remaining notes are on the crystal's structure and ground state.", "The gap of an oxide of Zn, Cd, In or tetravalent Sn in r²SCAN+rVV10 is often half the real one."], "structure": {"cell": {"a": 6.993, "b": 4.378, "c": 9.621, "beta": 103.62}, "sites": [["Ba", "2e", 0.2108, 0.25, 0.4734], ["Ba", "2e", 0.2253, 0.25, 0.8832], ["In", "2e", 0.7291, 0.25, 0.8179], ["As", "2e", 0.5257, 0.25, 0.2682], ["O", "2e", 0.9296, 0.25, 0.6622]], "relaxed_in": "r²SCAN+rVV10", "starting_structure": "a calculated one from the Alexandria database"}, "values": {"r²SCAN_gap_without_the_coupling_eV": 0.84, "r²SCAN_gap_with_the_coupling_eV": 0.84, "valence_top_at": "near k = (0.5, 0.1, −0.5)", "conduction_bottom_at": "zone-boundary point k = (0.5, 0, 0)", "valence_spin_splitting_meV": 0, "valence_spin_splitting_coefficient_α_eV_Å": 0, "conduction_spin_splitting_meV": 0, "conduction_spin_splitting_coefficient_α_eV_Å": 0}, "ground_state": {"method": "r²SCAN+rVV10", "program": "dft", "energy_above_hull_meV_per_atom": 71, "magnetic_order": "none"}, "notes_on_the_results": {"notes": ["Without the coupling, neither edge is a threefold level that lies clear of the other bands, so no split-off energy is given."]}, "run_times": {"this_property": ["r²SCAN single point, 2 runs (10 atoms): 8 s (36 k-points) and 15 s (140 k-points) on 4 vCPUs (AMD EPYC).", "r²SCAN single point with band energies (10 atoms, 80 k-points, bands at 143 k-points): 11 s on 16 vCPUs (Intel Xeon).", "r²SCAN single point with band energies (10 atoms, 80 k-points, bands at 42 k-points): 26 s on 4 vCPUs (AMD EPYC).", "r²SCAN+SOC single point with band energies (10 atoms, 60 k-points, with a search for the band edges over many further k-points): 14 s on 16 vCPUs (AMD EPYC).", "Together these used 9.9 vCPU-minutes."]}}